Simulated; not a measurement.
{"material": "amorphous B₀.₈Si₀.₂O₁.₆ on monolayer MoS₂", "family": "amorphous insulators on monolayer channels", "design": {"channel": "MoS2", "host": "B", "guest": "Si", "share": 0.2, "nitrogen": 0}, "what": "one periodic stack of amorphous B₀.₈Si₀.₂O₁.₆ and monolayer MoS₂, with two interfaces", "formula": "Mo12B44H8O92S24Si11", "method": "A stack is periodic, with one perfect trigonal prismatic sheet of 12 formula units between the two faces of a film of the insulator. The film was melted and quenched alone by the learned potential PET-MAD, with every mass set to 25 u, and four hydrogens on each face, which extra anions balance (two H₂O in an oxide). Restraints kept it within 21 Å, the anions apart, and each hydrogen on an anion near its face. That potential, with D3's dispersion, laid the sheet on the film and set the stack's height. Then r²SCAN+rVV10 relaxed its atoms for up to about eight steps at Γ, and r²SCAN at one other k-point lined up the sheet and the film's middle by the potentials at their atoms. The insulator's edges are medians over 6 cells of the glass alone, which PET-MAD quenched and r²SCAN relaxed. They are from PBE0 with 1/ε∞ of exact exchange, in one snapshot of PET-MAD's zero-point and 300 K vibrations. The sheet is cut from the 2H crystal, as r²SCAN+rVV10 relaxes that. Its edges are the free sheet's in HSE06, each moved as spin–orbit coupling moves r²SCAN's. The code is our DFT code, but for the crystal, the spin–orbit shifts and the glass's ε∞, which are VASP's.", "check_against_measurements": {"summary": "This method failed its check, against 20 barriers for holes by photoemission on MoS₂ and WS₂ of one or more layers. A change of insulator was 1.31 eV off (root mean square), where 0.5 was allowed and predicting no change gives 1.28. The values were 1.0 eV off, and the worst, one each of TiO₂ and ZnO, 2.5 eV. Three changes of channel on silica were 0.95 eV off, against 0.57. Six conduction edges by internal photoemission were from 0.4 eV too low to 1.4 eV too high. These figures are from before hydrogen was tethered to the anions in the melt. The channel's gap, which the barrier for electrons subtracts, is unchecked, as are the density, the permittivity and the bonds.", "properties": {}}, "caveats": ["The barriers rest on the dipoles of the film's faces, which the potential and the assumed amount of hydrogen set, and the standard errors leave that out. The potential feels no long-range field, and nothing keeps a film unpolarised. So a stack's barriers are for the film's middle, between faces whose own can differ by 2 eV. An insulator that is grown on a sheet may meet it quite differently, and its screening of the sheet's gap isn't included.", "A stack has a gap if r²SCAN gives it over 0.3 eV at its one k-point. The others are averaged in, and the mean is unsound if they are the majority.", "By our own rule, a cell is partly crystallised if its cations' strongest Bragg peak is over half a perfect crystal's. Glassy ones have 0.15 to 0.4 of it, and some lie between.", "The hybrid's gaps of these glasses can miss those of real films by about 2 eV either way. Silica's is 9.9 eV against a measured 8.9 (Afanas'ev and Stesmans, 2000).", "The quick quench leaves defects in some films, such as molecules of water, or silicon with under four anions."], "this_stack": {"electron_barrier_ev": 2.985, "hole_barrier_ev": 5.307, "r2scan_gap_at_one_k_point_ev": 2.136}, "mean_of_all_stacks": {"electron_barrier_ev": 3.553, "hole_barrier_ev": 4.742, "percent_with_a_gap": 93.75}, "partly_crystallised": false, "strongest_bragg_peak_of_the_cations": 0.253, "closest_pair_across_without_hydrogen": {"atoms": "S–O", "angstrom": 2.99}, "hydrogens_on_no_anion": 0, "oxygens_with_two_or_more_hydrogens": 0, "silicons_with_under_four_anions": 0, "quench_ps": 14.1, "structure_from_learned_potential": {"lattice_angstrom": [[11.0, 0.0, 0.0], [-5.5, 9.526, 0.0], [0.0, 0.0, 27.847]], "sites_fractional": [["Mo", 0.1743, 0.6797, 0.0506], ["S", 0.8403, 0.3457, 0.9953], ["S", 0.8409, 0.3469, 0.1071], ["Mo", 0.3413, 0.0131, 0.0516], ["S", 0.0077, 0.6805, 0.9947], ["S", 0.0092, 0.6809, 0.106], ["Mo", 0.1745, 0.1796, 0.0514], ["S", 0.8371, 0.8441, 0.9968], ["S", 0.8404, 0.8458, 0.1074], ["Mo", 0.3398, 0.5122, 0.0513], ["S", 0.0066, 0.1786, 0.9958], ["S", 0.0074, 0.1805, 0.1073], ["Mo", 0.5057, 0.8452, 0.0516], ["S", 0.1737, 0.5121, 0.9952], ["S", 0.1731, 0.5132, 0.1068], ["Mo", 0.5065, 0.3455, 0.0514], ["S", 0.176, 0.0136, 0.9958], ["S", 0.1743, 0.0135, 0.1072], ["Mo", 0.6713, 0.6785, 0.0519], ["S", 0.3405, 0.346, 0.9955], ["S", 0.3405, 0.3464, 0.1074], ["Mo", 0.8396, 0.0123, 0.0519], ["S", 0.5062, 0.6788, 0.9956], ["S", 0.505, 0.6784, 0.1075], ["Mo", 0.6736, 0.1801, 0.0514], ["S", 0.341, 0.847, 0.9954], ["S", 0.3388, 0.8455, 0.1073], ["Mo", 0.8413, 0.5132, 0.0509], ["S", 0.5073, 0.1796, 0.9957], ["S", 0.5076, 0.1801, 0.1073], ["Mo", 0.0079, 0.8466, 0.051], ["S", 0.6731, 0.5131, 0.9957], ["S", 0.674, 0.5132, 0.1066], ["Mo", 0.0069, 0.3464, 0.0512], ["S", 0.6733, 0.0125, 0.9959], ["S", 0.673, 0.0134, 0.1075], ["Si", 0.8583, 0.2773, 0.4948], ["O", 0.6137, 0.208, 0.7401], ["B", 0.0068, 0.5612, 0.4908], ["O", 0.6888, 0.2168, 0.4972], ["Si", 0.3836, 0.2352, 0.66], ["Si", 0.0164, 0.9115, 0.5337], ["B", 0.6496, 0.6215, 0.831], ["O", 0.347, 0.1179, 0.2199], ["O", 0.4203, 0.7515, 0.648], ["B", 0.4192, 0.7044, 0.752], ["O", 0.2935, 0.812, 0.354], ["B", 0.6806, 0.1228, 0.3459], ["O", 0.1675, 0.0546, 0.5437], ["O", 0.2958, 0.2085, 0.4359], ["Si", 0.7815, 0.9906, 0.5275], ["Si", 0.4154, 0.8962, 0.6537], ["B", 0.6713, 0.2166, 0.7846], ["O", 0.3799, 0.6574, 0.8673], ["Si", 0.9977, 0.7594, 0.4386], ["O", 0.5225, 0.4557, 0.4557], ["O", 0.504, 0.6922, 0.7184], ["O", 0.475, 0.831, 0.2136], ["O", 0.5585, 0.6735, 0.2289], ["O", 0.1307, 0.8908, 0.8596], ["O", 0.6834, 0.701, 0.458], ["O", 0.6341, 0.4973, 0.3801], ["Si", 0.3887, 0.9807, 0.3465], ["O", 0.7672, 0.7016, 0.8572], ["O", 0.1464, 0.0529, 0.3776], ["O", 0.9055, 0.7575, 0.3928], ["O", 0.8737, 0.804, 0.7617], ["O", 0.4049, 0.8077, 0.5344], ["B", 0.1998, 0.4573, 0.2737], ["O", 0.3472, 0.0147, 0.2946], ["O", 0.3668, 0.0169, 0.8067], ["O", 0.4825, 0.6048, 0.5101], ["O", 0.2806, 0.6511, 0.7406], ["B", 0.8458, 0.9554, 0.238], ["B", 0.3923, 0.54, 0.8557], ["O", 0.4869, 0.3998, 0.6714], ["O", 0.1923, 0.7503, 0.7969], ["O", 0.6485, 0.3399, 0.4362], ["B", 0.0683, 0.7321, 0.5953], ["O", 0.451, 0.8979, 0.8561], ["O", 0.1655, 0.6919, 0.5844], ["B", 0.3543, 0.4989, 0.5242], ["O", 0.3376, 0.2076, 0.6028], ["O", 0.9301, 0.3014, 0.442], ["B", 0.0887, 0.4839, 0.3514], ["B", 0.6888, 0.5553, 0.5698], ["O", 0.0059, 0.9626, 0.6983], ["O", 0.6112, 0.1104, 0.8181], ["O", 0.1016, 0.5895, 0.3809], ["O", 0.0915, 0.6816, 0.7188], ["O", 0.1122, 0.3244, 0.2576], ["O", 0.1096, 0.0951, 0.8474], ["O", 0.0993, 0.0419, 0.623], ["Si", 0.6211, 0.5528, 0.6639], ["O", 0.0802, 0.4554, 0.8569], ["O", 0.9847, 0.0522, 0.7729], ["B", 0.5804, 0.8072, 0.2261], ["B", 0.0744, 0.9733, 0.8707], ["O", 0.1111, 0.8602, 0.2135], ["Si", 0.3911, 0.3009, 0.4798], ["O", 0.4719, 0.1577, 0.6712], ["O", 0.7105, 0.9218, 0.2358], ["O", 0.5199, 0.5508, 0.8533], ["O", 0.6747, 0.3891, 0.21], ["B", 0.6755, 0.4653, 0.3375], ["B", 0.537, 0.1195, 0.705], ["O", 0.9041, 0.5807, 0.2012], ["B", 0.2734, 0.1131, 0.3999], ["O", 0.8804, 0.8507, 0.2291], ["O", 0.8538, 0.4094, 0.2614], ["O", 0.9306, 0.605, 0.4641], ["O", 0.7898, 0.3377, 0.7944], ["O", 0.1497, 0.6459, 0.4937], ["O", 0.7039, 0.5378, 0.6138], ["Si", 0.1974, 0.9009, 0.8064], ["O", 0.5634, 0.6513, 0.6417], ["B", 0.8696, 0.8521, 0.3759], ["B", 0.6062, 0.2627, 0.4787], ["O", 0.7643, 0.1591, 0.3853], ["O", 0.5228, 0.9889, 0.6972], ["B", 0.5054, 0.9052, 0.5648], ["B", 0.434, 0.7751, 0.8392], ["O", 0.027, 0.72, 0.6418], ["B", 0.1128, 0.0566, 0.6731], ["O", 0.1254, 0.9397, 0.7651], ["B", 0.3882, 0.1313, 0.2661], ["B", 0.8928, 0.2717, 0.3952], ["B", 0.2041, 0.1051, 0.5903], ["O", 0.3727, 0.0791, 0.3881], ["O", 0.774, 0.8757, 0.3982], ["O", 0.7364, 0.6233, 0.704], ["O", 0.4405, 0.427, 0.2418], ["O", 0.9468, 0.0906, 0.2441], ["O", 0.9862, 0.9356, 0.9096], ["O", 0.3167, 0.3595, 0.5153], ["Si", 0.2494, 0.6717, 0.5403], ["B", 0.183, 0.7337, 0.3834], ["O", 0.4805, 0.7691, 0.7936], ["B", 0.1257, 0.7527, 0.677], ["B", 0.5904, 0.5957, 0.4877], ["O", 0.4842, 0.2364, 0.5014], ["B", 0.1867, 0.6937, 0.7531], ["O", 0.8765, 0.162, 0.525], ["O", 0.2751, 0.4137, 0.8486], ["O", 0.985, 0.3472, 0.3591], ["O", 0.8806, 0.9289, 0.546], ["B", 0.812, 0.4608, 0.2242], ["O", 0.0091, 0.7769, 0.5611], ["B", 0.4379, 0.5505, 0.2388], ["O", 0.7275, 0.9341, 0.4735], ["B", 0.7618, 0.6844, 0.7502], ["O", 0.0106, 0.8773, 0.4764], ["O", 0.7516, 0.3996, 0.3378], ["B", 0.997, 0.9389, 0.75], ["O", 0.6301, 0.5002, 0.2968], ["O", 0.4655, 0.9643, 0.6006], ["O", 0.9342, 0.9342, 0.3357], ["O", 0.6739, 0.5629, 0.5256], ["B", 0.9989, 0.8556, 0.2207], ["O", 0.728, 0.1936, 0.3029], ["O", 0.2393, 0.167, 0.6905], ["B", 0.0476, 0.1315, 0.8109], ["O", 0.9389, 0.4363, 0.5161], ["B", 0.4761, 0.0095, 0.826], ["B", 0.0674, 0.0464, 0.339], ["O", 0.6448, 0.9448, 0.5606], ["O", 0.1506, 0.8036, 0.4169], ["B", 0.7774, 0.3333, 0.2997], ["O", 0.2599, 0.8627, 0.6681], ["O", 0.0482, 0.2566, 0.8172], ["O", 0.3154, 0.5482, 0.2475], ["B", 0.518, 0.3952, 0.2718], ["O", 0.6574, 0.6036, 0.7831], ["B", 0.7248, 0.8345, 0.4442], ["O", 0.4752, 0.2604, 0.2863], ["O", 0.177, 0.5151, 0.3135], ["O", 0.5482, 0.013, 0.3496], ["B", 0.6106, 0.4339, 0.4224], ["O", 0.1201, 0.1532, 0.3064], ["B", 0.0579, 0.1881, 0.27], ["B", 0.4938, 0.6986, 0.6698], ["O", 0.2628, 0.5303, 0.546], ["B", 0.1353, 0.3753, 0.8413], ["H", 0.9999, 0.6258, 0.2123], ["H", 0.5041, 0.9294, 0.2134], ["H", 0.2749, 0.0215, 0.2125], ["H", 0.6554, 0.4355, 0.1841], ["H", 0.1506, 0.5449, 0.8694], ["H", 0.8345, 0.3419, 0.8245], ["H", 0.752, 0.7103, 0.8906], ["H", 0.9564, 0.0035, 0.914]]}, "structure_after_r2scan": {"lattice_angstrom": [[11.0, 0.0, 0.0], [-5.5, 9.526, 0.0], [0.0, 0.0, 27.847]], "sites_fractional": [["Mo", 0.1662, 0.7311, 0.0479], ["S", 0.8325, 0.3977, 0.9917], ["S", 0.8327, 0.3972, 0.1038], ["Mo", 0.3321, 0.064, 0.0477], ["S", 0.9999, 0.7309, 0.9918], ["S", 0.0, 0.7322, 0.1034], ["Mo", 0.1657, 0.2308, 0.0478], ["S", 0.8309, 0.8988, 0.9929], ["S", 0.8325, 0.898, 0.1043], ["Mo", 0.3324, 0.564, 0.0479], ["S", 0.9984, 0.2305, 0.9919], ["S", 0.9999, 0.2318, 0.1042], ["Mo", 0.4989, 0.8975, 0.0482], ["S", 0.166, 0.5643, 0.9917], ["S", 0.1658, 0.5643, 0.1041], ["Mo", 0.4987, 0.3971, 0.0477], ["S", 0.1652, 0.0637, 0.9915], ["S", 0.1656, 0.0642, 0.1039], ["Mo", 0.6651, 0.7308, 0.0483], ["S", 0.3322, 0.3975, 0.9916], ["S", 0.3324, 0.3972, 0.104], ["Mo", 0.832, 0.0652, 0.0486], ["S", 0.4992, 0.7311, 0.9919], ["S", 0.4984, 0.7303, 0.104], ["Mo", 0.6654, 0.2309, 0.0479], ["S", 0.3328, 0.8975, 0.9917], ["S", 0.3322, 0.8978, 0.1041], ["Mo", 0.8332, 0.5645, 0.0479], ["S", 0.4988, 0.2307, 0.9916], ["S", 0.4985, 0.2306, 0.1038], ["Mo", 0.9991, 0.8978, 0.0477], ["S", 0.6663, 0.565, 0.9919], ["S", 0.6657, 0.5635, 0.104], ["Mo", 0.9994, 0.3978, 0.0478], ["S", 0.6655, 0.0642, 0.9921], ["S", 0.6648, 0.0647, 0.1045], ["Si", 0.8609, 0.2682, 0.4942], ["O", 0.6109, 0.1856, 0.7425], ["B", 0.0087, 0.5524, 0.4908], ["O", 0.691, 0.2068, 0.4947], ["Si", 0.3774, 0.2136, 0.6649], ["Si", 0.0133, 0.8994, 0.5367], ["B", 0.6534, 0.5622, 0.8324], ["O", 0.3429, 0.1326, 0.2219], ["O", 0.4297, 0.7378, 0.6466], ["B", 0.4245, 0.6844, 0.7518], ["O", 0.2976, 0.8212, 0.3542], ["B", 0.6868, 0.1309, 0.3445], ["O", 0.1643, 0.0418, 0.5474], ["O", 0.2932, 0.2054, 0.4387], ["Si", 0.7808, 0.9821, 0.5288], ["Si", 0.4165, 0.8773, 0.655], ["B", 0.681, 0.1877, 0.7839], ["O", 0.3862, 0.6349, 0.8674], ["Si", 0.0021, 0.7552, 0.4403], ["O", 0.5245, 0.4494, 0.4575], ["O", 0.5107, 0.6763, 0.7176], ["O", 0.4698, 0.8363, 0.213], ["O", 0.5588, 0.6822, 0.2268], ["O", 0.1329, 0.8581, 0.8614], ["O", 0.6917, 0.6937, 0.4618], ["O", 0.6362, 0.4979, 0.382], ["Si", 0.3923, 0.99, 0.3464], ["O", 0.7669, 0.572, 0.8552], ["O", 0.146, 0.0532, 0.3793], ["O", 0.9119, 0.7543, 0.394], ["O", 0.8725, 0.7714, 0.7663], ["O", 0.4056, 0.8003, 0.5343], ["B", 0.2041, 0.461, 0.2737], ["O", 0.3481, 0.0263, 0.2955], ["O", 0.3701, 0.9933, 0.8084], ["O", 0.4886, 0.5992, 0.5131], ["O", 0.2858, 0.6286, 0.7395], ["B", 0.8425, 0.9627, 0.236], ["B", 0.4063, 0.5224, 0.8561], ["O", 0.4819, 0.3783, 0.6762], ["O", 0.1999, 0.7254, 0.7972], ["O", 0.6501, 0.3348, 0.4359], ["B", 0.0663, 0.7189, 0.597], ["O", 0.4569, 0.8755, 0.857], ["O", 0.1655, 0.6833, 0.5842], ["B", 0.36, 0.4934, 0.5271], ["O", 0.3325, 0.1905, 0.6074], ["O", 0.9361, 0.2941, 0.4419], ["B", 0.0969, 0.4894, 0.3519], ["B", 0.6859, 0.5325, 0.5725], ["O", 0.0024, 0.9319, 0.7023], ["O", 0.6165, 0.0896, 0.8197], ["O", 0.1104, 0.5951, 0.3816], ["O", 0.0918, 0.6533, 0.7198], ["O", 0.1162, 0.3268, 0.2594], ["O", 0.0949, 0.0538, 0.8551], ["O", 0.096, 0.0159, 0.627], ["Si", 0.6181, 0.5284, 0.6662], ["O", 0.0977, 0.4364, 0.8532], ["O", 0.9843, 0.0196, 0.7779], ["B", 0.5776, 0.8151, 0.2241], ["B", 0.0563, 0.9218, 0.8714], ["O", 0.1139, 0.8757, 0.2163], ["Si", 0.3942, 0.2952, 0.4819], ["O", 0.4639, 0.1343, 0.6747], ["O", 0.7076, 0.9307, 0.2334], ["O", 0.538, 0.5423, 0.8581], ["O", 0.6776, 0.4109, 0.2094], ["B", 0.681, 0.4723, 0.3387], ["B", 0.5344, 0.0984, 0.7074], ["O", 0.9106, 0.5963, 0.2007], ["B", 0.2728, 0.1136, 0.4015], ["O", 0.8781, 0.8607, 0.2238], ["O", 0.8535, 0.4197, 0.2598], ["O", 0.9344, 0.5988, 0.4642], ["O", 0.8146, 0.2928, 0.7874], ["O", 0.1519, 0.6347, 0.4937], ["O", 0.6958, 0.5049, 0.6158], ["Si", 0.2018, 0.8737, 0.8084], ["O", 0.5631, 0.6265, 0.6414], ["B", 0.8719, 0.8462, 0.3774], ["B", 0.6083, 0.2543, 0.4777], ["O", 0.7713, 0.1606, 0.3837], ["O", 0.5236, 0.9698, 0.6982], ["B", 0.5044, 0.8958, 0.5657], ["B", 0.4398, 0.7531, 0.8397], ["O", 0.0266, 0.7015, 0.6437], ["B", 0.1079, 0.0295, 0.6775], ["O", 0.1258, 0.9098, 0.7678], ["B", 0.3903, 0.1435, 0.2671], ["B", 0.8998, 0.2721, 0.3948], ["B", 0.2004, 0.0868, 0.5946], ["O", 0.3752, 0.0847, 0.389], ["O", 0.7737, 0.8648, 0.4001], ["O", 0.7377, 0.6019, 0.7047], ["O", 0.4472, 0.4377, 0.2434], ["O", 0.9429, 0.0949, 0.2471], ["O", 0.9422, 0.8532, 0.9009], ["O", 0.3245, 0.3541, 0.5191], ["Si", 0.251, 0.6637, 0.5407], ["B", 0.1902, 0.7395, 0.3842], ["O", 0.4833, 0.7476, 0.7936], ["B", 0.1252, 0.7284, 0.6788], ["B", 0.5961, 0.5889, 0.4911], ["O", 0.4871, 0.2275, 0.5012], ["B", 0.1904, 0.6681, 0.7534], ["O", 0.8778, 0.1532, 0.5251], ["O", 0.2941, 0.3945, 0.8456], ["O", 0.9923, 0.3533, 0.3596], ["O", 0.878, 0.9185, 0.5476], ["B", 0.8154, 0.4766, 0.2231], ["O", 0.0035, 0.7632, 0.5637], ["B", 0.4407, 0.5585, 0.2381], ["O", 0.7263, 0.9242, 0.4749], ["B", 0.761, 0.6535, 0.7525], ["O", 0.0107, 0.8685, 0.4792], ["O", 0.7588, 0.4084, 0.3379], ["B", 0.9953, 0.9074, 0.7543], ["O", 0.6368, 0.5107, 0.2986], ["O", 0.4612, 0.9495, 0.6022], ["O", 0.9344, 0.9295, 0.3372], ["O", 0.6752, 0.5496, 0.5285], ["B", 0.9986, 0.8669, 0.2194], ["O", 0.7356, 0.2044, 0.3022], ["O", 0.2323, 0.143, 0.6949], ["B", 0.0482, 0.0982, 0.8163], ["O", 0.9382, 0.4271, 0.5157], ["B", 0.481, 0.9876, 0.8275], ["B", 0.0658, 0.0448, 0.3408], ["O", 0.6446, 0.9387, 0.5617], ["O", 0.1574, 0.8053, 0.4194], ["B", 0.7819, 0.3436, 0.2987], ["O", 0.2599, 0.8373, 0.6703], ["O", 0.0623, 0.2297, 0.82], ["O", 0.3159, 0.5519, 0.2462], ["B", 0.527, 0.4071, 0.2724], ["O", 0.6529, 0.5684, 0.7834], ["B", 0.7273, 0.8251, 0.4465], ["O", 0.4852, 0.2717, 0.2866], ["O", 0.1853, 0.5207, 0.3142], ["O", 0.5524, 0.0245, 0.3482], ["B", 0.612, 0.4298, 0.4235], ["O", 0.1162, 0.1539, 0.3091], ["B", 0.0567, 0.1902, 0.2722], ["B", 0.4989, 0.6813, 0.6691], ["O", 0.2665, 0.524, 0.5475], ["B", 0.1529, 0.3541, 0.8404], ["H", 0.0068, 0.6378, 0.2111], ["H", 0.4974, 0.9342, 0.2114], ["H", 0.2694, 0.0364, 0.2146], ["H", 0.6604, 0.4575, 0.183], ["H", 0.1665, 0.5287, 0.8643], ["H", 0.8662, 0.2948, 0.8156], ["H", 0.7695, 0.5885, 0.8892], ["H", 0.9021, 0.9117, 0.9076]]}, "definitions": "The barrier for holes is the channel's valence edge less the insulator's, and that for electrons is the insulator's conduction edge less the channel's. By our own rule, the glass's valence edge passes over one filled level for every 20 anions, which in oxides usually puts it 0.2 to 0.7 eV under the highest, and with nitrogen can put it further. Its conduction edge passes over up to as many empty levels that are spread over fewer than ten atoms.", "run_times": ["r²SCAN and HSE06 on the channel in our DFT code, 2 runs (3 to 12 atoms): 8 to 30 s each on 16 vCPUs (AMD EPYC, Intel Xeon).", "melt, quench and vibrations of the glass with PET-MAD, 6 runs (130 atoms): 3,027 to 3,882 s each on 4 vCPUs (AMD EPYC).", "r²SCAN relaxation of the glass in our DFT code, 6 runs (130 atoms): 197 to 810 s each on 16 vCPUs (AMD EPYC, Intel Xeon).", "levels of the glass in our DFT code, once with HSE06 and twice with dielectric-dependent PBE0, 6 runs (130 atoms): 247 to 446 s each on 16 vCPUs (AMD EPYC).", "melt and quench of the film with PET-MAD, 16 runs (155 atoms): 1,628 to 8,226 s each on 4 vCPUs (AMD EPYC, Intel Xeon).", "relaxation of the sheet on the film with PET-MAD and D3, 16 runs (191 atoms): 598 to 1,290 s each on 4 vCPUs (AMD EPYC).", "r²SCAN+rVV10 relaxation of the stack in our DFT code, 16 runs (191 atoms): 66 to 151 s each on 16 vCPUs (AMD EPYC, Intel Xeon)."]}